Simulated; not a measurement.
{"formula": "NbMnPt6", "space_group": "P4/mmm", "property": "magnetic moments under pressure", "method": {"name": "r²SCAN, from cells of slightly less and more volume with the shape and atoms relaxed, at 0 K", "program": "dft", "known_error": "In our tests of r²SCAN on three strongly magnetic metals, the net moment's fall with pressure was within 12% of the measured one in two of them, but three times too small in YFe₂, and in 29 crystals whose d ln m/d ln V was 1 or more, another meta-GGA found no magnetic order in half, and typically differed by a factor of two in the rest."}, "notes": ["The values leave out spin–orbit coupling.", "The remaining notes are on the crystal's structure and ground state.", "r²SCAN can give a metal moments that are too large, or that the real one lacks, and can choose the wrong order."], "caution": "The crystal's structure or ground state is in some doubt; see the notes after the results.", "structure": {"cell": {"a": 3.956, "c": 7.845}, "sites": [["Nb", "1a", 0, 0, 0], ["Mn", "1b", 0, 0, 0.5], ["Pt", "1c", 0.5, 0.5, 0], ["Pt", "1d", 0.5, 0.5, 0.5], ["Pt", "4i", 0, 0.5, 0.2469]], "relaxed_in": "r²SCAN", "starting_structure": "a calculated one from the Alexandria database"}, "values": {"log_moment_slope_with_log_volume": 0.18, "hydrostatic_bulk_modulus_GPa": 245}, "ground_state": {"method": "r²SCAN", "program": "dft", "energy_above_hull_meV_per_atom": 0, "magnetic_order": "ferromagnetic", "kind_of_order_is_decided_in_this_method": false}, "notes_on_the_results": {"notes": ["With 2% less and more volume (steps of 0.02 in ln V), and the shape and atoms relaxed, in the same magnetic order, the pressure changes by +5.16 and −4.64 GPa, which is a bulk modulus of 245 GPa. Each 1% of volume changes a by 0.33% and c by 0.33%.", "The integral of the spin density's size, which is 0.67 μB per atom, changes by −0.36% when squeezed and by +0.35% when stretched, so d ln m/d ln V is 0.18. The net moment changes by −0.010 and +0.010 μB per formula unit.", "The remaining notes are on the crystal's structure and ground state.", "The magnetic order is undecided, since the lowest states are too close to rank with confidence."]}, "run_times": {"this_property": ["r²SCAN relaxation in a fixed cell, 7 runs (8 atoms, 810 k-points, spin-polarised): from 14 s (1 step) to 22 s (3 steps) on 16 vCPUs (AMD EPYC), summing to 2.0 min."]}}